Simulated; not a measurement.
{"formula": "Rb2CaEuSb2", "space_group": "P-4m2", "property": "effective masses", "method": {"name": "r²SCAN+rVV10 without spin–orbit coupling or phonons, as the bare bands' conductivity masses, averaged over each edge's carriers at 300 K", "program": "The DFT code and BoltzTraP2 26.3.1", "known_error": "We have no test on magnets or on bands as narrow as its holes', whose masses depend strongly on the functional, and whose real carriers often hop as small polarons."}, "notes": ["A carrier's mass is the harmonic mean over directions.", "The distance to the next band is the least at one k-point, among the states within 0.1 eV of the edge.", "The moments are held in their order, which a real crystal may have lost at 300 K. Another order, even of nearly the same energy, can halve or double a heavy mass.", "Values are capped at 50 mₑ. A heavier mass is only rough, and the interpolation's noise can make it far too light.", "r²SCAN+rVV10 puts europium's filled 4f states too high, so the holes here may be theirs where a real crystal's aren't.", "The remaining notes are on the crystal's structure and ground state.", "r²SCAN can make the volume of a compound of divalent Eu 5% too small.", "r²SCAN puts europium's filled 4f states too high, so the real gap may be much wider than r²SCAN's.", "The ground state's two gaps alone don't show whether spin–orbit coupling has inverted the bands.", "With spin–orbit coupling a gap in r²SCAN+rVV10 is usually too narrow, unless the bands are inverted, so it needn't be nearer the real one than the gap without.", "r²SCAN+rVV10 can choose the wrong magnetic order, or give one to a crystal that really has none."], "caution": "Some of these results are doubtful; see the notes after them.", "structure": {"cell": {"a": 5.425, "c": 8.496}, "sites": [["Rb", "2g", 0, 0.5, 0.3666], ["Ca", "1a", 0, 0, 0], ["Eu", "1b", 0.5, 0.5, 0], ["Sb", "2g", 0, 0.5, 0.7996]], "relaxed_in": "r²SCAN+rVV10", "starting_structure": "a calculated one from the Open Quantum Materials Database"}, "values": {"electron_mass_mₑ": 0.78, "electron_masses_by_direction_mₑ": {"in the ab plane": 1.1, "along c": 0.49}, "electron_density_of_states_mass_mₑ": 1.3, "effective_density_of_conduction_states_at_300_K_per_cm3": 3.8e+19, "distance_to_the_next_conduction_band_of_its_spin_eV": 0.0, "hole_mass_mₑ": "over 50", "hole_masses_by_direction_mₑ": {"in the ab plane": "over 50", "along c": "over 50"}, "hole_density_of_states_mass_mₑ": "over 50", "distance_to_the_next_valence_band_of_its_spin_eV": 0.0}, "ground_state": {"method": "r²SCAN+rVV10", "program": "dft", "energy_above_hull_meV_per_atom": 13, "magnetic_order": "antiferromagnetic"}, "notes_on_the_results": {"notes": ["Spin–orbit coupling, which is left out, takes much of r²SCAN+rVV10's gap, so the real masses may be far from these, and even several times lighter.", "Two bands of one spin meet at the conduction bottom, to within 5 meV.", "Holes: 520 mₑ in the ab plane and 910 along c, with a harmonic mean of 600. Their density-of-states mass, with all bands and valleys, is 69 mₑ. At the edge's own wavevector, the next band of its spin lies 0.01 eV lower. Among the states within 0.1 eV of the edge, that vertical distance falls to zero.", "HSE06 puts a band edge in another valley, so the masses may differ from these.", "The gap of these bands, 0.51 eV, is well under HSE06's, 1.91, so their edges may be other states than the real ones, or have other shapes.", "The magnetic cell is twice as large as the crystal's primitive cell. That folds the bands, so the next band can be the same one, brought from another wavevector."]}, "run_times": {"this_property": ["r²SCAN+rVV10 single point with band energies, 7 runs (12 atoms, 75 k-points, spin-polarised): from 14 s (bands at 1 k-point) to 3.6 min (bands at 320 k-points) on 16 vCPUs (Intel Xeon), summing to 9.9 min.", "BoltzTraP2, band interpolation and Boltzmann transport (12 atoms, 22 bands, 211 irreducible k-points): 13 s on 4 vCPUs (AMD EPYC).", "Together these used 2.6 vCPU-hours."]}}